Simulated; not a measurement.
{"formula": "Mg(HF2)2", "space_group": "Fddd", "property": "effective masses", "method": {"name": "r²SCAN without spin–orbit coupling or phonons, as the bare bands' conductivity masses, averaged over each edge's carriers at 300 K", "program": "The DFT code and BoltzTraP2 26.3.1", "known_error": "We have no test on bands as narrow as its holes', whose masses depend strongly on the functional, and whose real carriers often hop as small polarons, while in our tests the electrons' masses of 12 semiconductors were 8% off HSE06's."}, "notes": ["A carrier's mass is the harmonic mean over directions.", "The distance to the next band is the least at one k-point, among the states within 0.1 eV of the edge.", "The remaining notes are on the crystal's structure and ground state.", "The gap of a halide in r²SCAN is typically 25 to 35% too narrow, by our tests."], "structure": {"origin_choice": 2, "cell": {"a": 5.366, "b": 9.01, "c": 9.561}, "sites": [["Mg", "8a", 0.125, 0.125, 0.125], ["H", "16g", 0.125, 0.125, 0.5055], ["F", "32h", 0.0393, 0.2953, 0.9908]], "relaxed_in": "r²SCAN", "starting_structure": "a calculated one, made by putting other elements into a structure from the Materials Project or the Crystallography Open Database and relaxing it with the learned potential PET-OMat"}, "values": {"electron_mass_mₑ": 0.53, "electron_masses_by_direction_mₑ": {"along a": 0.5, "along b": 0.52, "along c": 0.57}, "electron_density_of_states_mass_mₑ": 0.53, "effective_density_of_conduction_states_at_300_K_per_cm3": 9.6e+18, "conduction_bottom_at": "Γ", "distance_to_the_next_conduction_band_eV": 4.56, "hole_mass_mₑ": 6.5, "hole_masses_by_direction_mₑ": {"along b": 4.2, "along a": 7.1, "along c": 12}, "hole_density_of_states_mass_mₑ": 9.2, "effective_density_of_valence_states_at_300_K_per_cm3": 7e+20, "valence_top_at": "Γ", "distance_to_the_next_valence_band_eV": 0.07}, "ground_state": {"method": "r²SCAN", "program": "dft", "energy_above_hull_meV_per_atom": 44, "magnetic_order": "none"}, "run_times": {"this_property": ["r²SCAN single point with band energies, 3 runs (14 atoms, 105 k-points): from 5 s (bands at 1 k-point) to 16 s (bands at 101 k-points) on 4 vCPUs (Intel Xeon), summing to 34 s.", "r²SCAN single point with band energies, 3 runs (14 atoms, 105 k-points): from 8 s (bands at 278 k-points) to 32 s (bands at 320 k-points) on 16 vCPUs (Intel Xeon), summing to 48 s.", "BoltzTraP2, band interpolation and Boltzmann transport (14 atoms, 6 bands, 454 irreducible k-points): 7 s on 4 vCPUs (AMD EPYC).", "Together these used 16 vCPU-minutes."]}}